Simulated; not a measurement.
{"formula": "BaCuSeF", "space_group": "P4/nmm", "property": "Seebeck coefficient against doping and temperature", "of": {"carriers": "holes"}, "method": {"name": "Boltzmann equation at a constant relaxation time, on r²SCAN's bands with spin–orbit coupling", "program": "The DFT code and BoltzTraP2 26.3.1", "known_error": "In our only tests with gaps over 1 eV in r²SCAN, on three oxides and TiCoSb, whose gaps reach 2.2 eV, it fell short of all 14 measured coefficients, typically by a third. Our checks add no k-points between the lines that a note describes, so a value can occasionally be off by several times what they show, above all where many bands cross near an edge, as in a supercell."}, "notes": ["Each mass is that of one parabolic band with as many holes and the same conductivity or Seebeck coefficient.", "While one sign of carrier conducts, the coefficient depends on how the relaxation time changes with energy, and not on its length. The second set of values has scattering in proportion to the density of states, which in doped crystals missed measurements by more, nearly always falling short, and sometimes had the wrong sign.", "The highest power factor is sought among the dopings of 10¹⁷ to 10²¹ per cm³ that give the coefficient the carriers' own sign, and leave the Fermi level within 0.5 eV of the gap.", "Doping only moves the Fermi level in the static crystal's bands, which is crude at 10²¹ per cm³. Phonon drag and polarons are left out, and whether the crystal can be so doped or so heated isn't calculated.", "The remaining notes are on the crystal's structure and ground state.", "r²SCAN puts Cu's and Ag's filled d levels too high, so such a compound's gap is typically 0.6 to 1.1 eV too narrow, and can close."], "caution": "Some of these results are doubtful; see the notes after them.", "values": {"net_doping_per_cm3": [1e+18, 1e+19, 1e+20, 1e+21], "seebeck_coefficient_microvolt_per_K": {"300 K": [571, 374, 191, 61], "600 K": [672, 474, 280, 104], "900 K": [720, 521, 324, 137]}, "seebeck_coefficient_with_scattering_by_density_of_states_microvolt_per_K": {"300 K": [520, 323, 138, 47], "600 K": [618, 420, 229, 77], "900 K": [671, 474, 278, 101]}, "seebeck_coefficient_by_axis_microvolt_per_K": {"a": {"300 K": [571, 374, 191, 61], "600 K": [672, 474, 280, 104], "900 K": [720, 521, 324, 137]}, "c": {"300 K": [493, 298, 140, 92], "600 K": [662, 465, 285, 169], "900 K": [769, 578, 388, 226]}}, "conductivity_over_relaxation_time_1e18_per_ohm_m_s": {"300 K": [0.024, 0.24, 2.3, 20], "600 K": [0.021, 0.21, 2.1, 19], "900 K": [0.019, 0.19, 1.9, 17]}, "conductivity_over_relaxation_time_by_axis_1e18_per_ohm_m_s": {"a": {"300 K": [0.036, 0.36, 3.4, 31], "600 K": [0.032, 0.32, 3.2, 29], "900 K": [0.029, 0.29, 2.9, 26]}, "c": {"300 K": [0.0001, 0.00095, 0.0063, 0.041], "600 K": [5.9e-05, 0.00058, 0.0054, 0.053], "900 K": [6e-05, 0.00059, 0.0059, 0.065]}}, "undoped_seebeck_coefficient_microvolt_per_K": {"900 K": -500}, "undoped_seebeck_coefficient_with_scattering_by_density_of_states_microvolt_per_K": {"900 K": -913}, "undoped_seebeck_coefficient_by_axis_microvolt_per_K": {"a": {"900 K": -448}, "c": {"900 K": -1056}}, "undoped_conductivity_over_relaxation_time_1e18_per_ohm_m_s": {"900 K": 0.00023}, "undoped_conductivity_over_relaxation_time_by_axis_1e18_per_ohm_m_s": {"a": {"900 K": 0.00032}, "c": {"900 K": 5.9e-05}}, "undoped_carriers_of_each_sign_per_cm3": {"900 K": 2900000000000000.0}, "fermi_level_below_the_valence_band_top_eV": {"300 K": [-0.11, -0.05, 0.02, 0.16], "600 K": [-0.28, -0.16, -0.03, 0.15], "900 K": [-0.47, -0.29, -0.1, 0.12]}, "conductivity_mass_in_electron_masses": {"300 K": [1.2, 1.2, 1.2, 1.4], "600 K": [1.3, 1.3, 1.3, 1.5], "900 K": [1.4, 1.4, 1.5, 1.6]}, "seebeck_mass_in_electron_masses": {"300 K": [1.8, 1.8, 1.9, 2.1], "600 K": [2.0, 2.0, 2.0, 1.9], "900 K": [1.9, 1.9, 1.9, 1.8]}, "highest_power_factor_over_relaxation_time_1e10_W_per_m_K2_s": {"300 K": 10, "600 K": 24, "900 K": 34}, "doping_at_that_power_factor_per_cm3": {"300 K": 4e+20, "600 K": 5e+20, "900 K": 7e+20}, "seebeck_coefficient_at_that_power_factor_microvolt_per_K": {"300 K": 107, "600 K": 155, "900 K": 170}, "gap_of_these_bands_eV": 1.68}, "structure": {"origin_choice": 2, "cell": {"a": 4.221, "c": 9.17}, "sites": [["Ba", "2c", 0.25, 0.25, 0.3288], ["Cu", "2a", 0.75, 0.25, 0], ["Se", "2c", 0.25, 0.25, 0.8483], ["F", "2b", 0.75, 0.25, 0.5]], "relaxed_in": "r²SCAN", "starting_structure": "a calculated one from the Materials Project"}, "ground_state": {"method": "r²SCAN", "program": "dft", "energy_above_hull_meV_per_atom": 0, "magnetic_order": "none"}, "notes_on_the_results": {"notes": ["The bands have a gap of 1.68 eV, against a gap of 1.73 eV without spin–orbit coupling.", "Within 0.3 eV of their top, the valence bands have maxima at Γ (one valley) and at Γ (one valley, 0.08 eV lower).", "The sums count the calculated bands' states within 1.2 eV of the band edges, with BoltzTraP2's limit on the Fermi function's argument (fd._FD_XMAX) set to 60. For the second set, our script finds the mean squared velocity at each energy in bins of 0.005 meV, on up to eight randomly shifted k-meshes.", "BoltzTraP2 interpolated the bands from 391 k-points that symmetry leaves distinct, and misses further points near the edges by about 1 meV. The crystal's lattice planes lie up to 9.2 Å apart, so each k-point near a band edge was put on a line of 16 across the zone, at right angles to those planes. As a check, the sums were repeated with lines of half as many, and with a Fourier series that is smoother from one line to the next, each time with other random shifts. That changes the given tables of Seebeck coefficients and conductivities by 2% or less, with a coefficient's size taken as at least 86 μV/K and at most 500.", "The undoped values hang on the gap, and the coefficient above all on the assumption that electrons and holes have the same relaxation time. At 900 K they hold only for a perfect crystal, since a real one's defects can outnumber so few carriers. At 300 and 600 K so few carriers cross the gap that they aren't given.", "The values without an axis are for grains of all orientations side by side. It can conduct under 5% as well along c as it does at best, so the coefficient there is of little use."]}, "run_times": {"this_property": ["r²SCAN+SOC single point with band energies, 3 runs (8 atoms, 64 k-points): from 12 s (bands at 40 k-points) to 12 s (bands at 45 k-points) on 16 vCPUs (AMD EPYC), summing to 36 s.", "r²SCAN+SOC single point with band energies, 2 runs (8 atoms, 64 k-points, bands at 135 k-points): 73 s to 2.0 min each on 4 vCPUs (Intel Xeon).", "BoltzTraP2, band interpolation and Boltzmann transport, 3 runs (8 atoms, 8 bands): from 25 s to 30 s (both of those: 391 irreducible k-points) on 4 vCPUs (AMD EPYC), summing to 81 s.", "BoltzTraP2, band interpolation and search for valleys (8 atoms, 8 bands, 127 irreducible k-points): 2 s on 4 vCPUs (AMD EPYC).", "Together these used 28 vCPU-minutes."]}}